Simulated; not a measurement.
{"formula": "NiAuZn6", "space_group": "C2/m", "property": "optical response and colour of a metal", "method": {"name": "r²SCAN", "program": "dft", "known_error": "In our tests on 21 metals, its reflectance near 633 nm missed the measured one by 4 percentage points in the median, but by 19 to 28 in copper, TiN and AuAl₂, and in an earlier test by 38 in VN."}, "notes": ["The spectrum is that of independent particles, without local fields or spin–orbit coupling. The free electrons' damping isn't calculated, but taken as 0.1 eV. The transitions between bands are smeared by 0.1 eV, and their lifetimes, which would smooth peaks and dips, are left out.", "A reflectance is a flat surface's at normal incidence, and the colour is that of its mirror reflection in daylight. They and ε are means over polarisations. The film is free-standing and has that mean ε, and the sunlight is AM1.5G. The sphere is far smaller than the wavelength, and a value for a range is a mean over photon energy. The dip is the lowest clear local minimum from 390 to 750 nm, and its place is only rough.", "The lowest plasmon is taken as the first energy at which ε₁ rises through zero with an ε₂ under 2, or under 5 if that zero is sharp. The strongest peak of energy loss can lie far higher. Over 8 eV ε₁ often grazes zero, so the plasmon can be many eV wide, and another zero could have counted. Its energy hasn't been tested against measurement."], "structure": {"cell": {"a": 11.774, "b": 4.356, "c": 4.773, "beta": 113.08}, "sites": [["Ni", "2a", 0, 0, 0], ["Au", "2d", 0, 0.5, 0.5], ["Zn", "4i", 0.1306, 0, 0.7079], ["Zn", "4i", 0.2373, 0, 0.3218], ["Zn", "4i", 0.3802, 0, 0.9067]], "relaxed_in": "r²SCAN", "starting_structure": "a calculated one from the Alexandria database"}, "values": {"unscreened_plasma_energy_of_free_electrons_eV": 6.8, "least_unscreened_plasma_energy_over_polarisations_eV": 5.95, "polarisation_of_plasmon_and_onset": "in the direction in which the crystal conducts best", "lowest_plasmon_eV": 12.16, "interband_onset_eV": null, "reflectance_percent": {"450 nm": 63, "550 nm": 58, "633 nm": 65, "650 nm": 66}, "permittivity_at_633_nm": {"ε1": -9.2, "ε2": 25}, "dip_in_reflectance": {"wavelength_nm": 550, "reflectance_percent": 58}, "interband_ε2": {"0.5 eV": 47, "0.75 eV": 39, "1 eV": 38, "1.25 eV": 30, "1.5 eV": 27, "2 eV": 23, "3 eV": 17, "5 eV": 4.9}, "plasmonic_quality_−ε1/ε2_at_633_nm": 0.37, "colour_CIELAB": {"L*": 82, "a*": 4, "b*": -3, "C*": 5}, "sunlight_absorbed_by_an_opaque_piece_percent": 31, "daylight_through_a_10_nm_film_percent": 19, "width_of_hyperbolic_range_eV": 0.0, "absorption_of_a_small_sphere_in_water_um2_per_um3": {"400 to 700 nm": 12, "700 to 1350 nm": 3.8}, "mean_interband_ε2_from_800_to_2500_nm": 35}, "ground_state": {"method": "r²SCAN", "program": "dft", "energy_above_hull_meV_per_atom": 88, "magnetic_order": "none"}, "notes_on_the_results": {"notes": ["The free electrons' plasma energy is 6.80 eV (7.6 along b, 6.8 perpendicular to the bc plane and 5.9 along c). The plasmon is given for light polarised in the direction in which the crystal conducts best. With the transitions between bands, the lowest plasmon lies at 12.16 eV, where that polarisation's ε₁ rises through zero and ε₂, with the free electrons' part, is 1.4.", "For light polarised in the direction in which the crystal conducts best, the ε₂ of the transitions between bands is already over 1 at 0.3 eV, the lowest energy that is looked at, so no onset is given. A clear window, in which it stays under 1 just above the plasmon, is looked for only where the plasmon lies under 5 eV.", "At 633 nm, depending on the polarisation, the reflectance runs from 61 to 68%, a contrast of 8 points by the unrounded values.", "The absorption of a small sphere of it in water has no strong, clear peak between 0.5 and 5 eV, but rises to 91 μm² per μm³ by 5 eV. The sphere's plasmon needs ε₁ near −3.5 and a small ε₂.", "From 2.15 eV to 2.56 eV, ε₁ is negative for one polarisation and positive for another. But to count as hyperbolic it has to be larger in size than ε₂ in both, and no such range is 0.05 eV wide. Within that stretch it comes nearest at 2.28 eV, where ε is −12 + 27i at 9° from c and 3.7 + 16i nearly perpendicular to the bc plane."]}, "run_times": {"this_property": ["r²SCAN single point with independent-particle optics (8 atoms, 576 k-points, 97 bands, k·p interpolation between the k-points): 90 s on 4 vCPUs (Intel Xeon)."]}}